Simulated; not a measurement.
{"formula": "Cd2AsBr", "space_group": "I-42d", "property": "Bader charges", "method": {"name": "r²SCAN+rVV10, with Bader's analysis of the density", "program": "our DFT code", "known_error": "In our tests on over 100 crystals, our DFT code's and VASP's mean charges of an element differed by 0.01 e in the median, and by about 0.3 e at most, in perchlorates, where our DFT code's match a calculation with all the electrons."}, "notes": ["A Bader charge is not an oxidation state: in a salt it's usually smaller, and in an alloy it also counts how the atoms share the space.", "Our own script averages the atoms' charges, and gives any maximum of the density on a bond between two like atoms of a non-metal or metalloid to those atoms."], "caution": "The crystal's structure or ground state is in some doubt; see the notes after the results.", "values": {"mean_charges_e": {"Cd": 0.66, "As": -0.72, "Br": -0.61}, "mean_basin_volumes_Å3": {"Cd": 25.0, "As": 34.0, "Br": 38.4}}, "structure": {"cell": {"a": 6.155, "c": 12.921}, "sites": [["Cd", "8d", 0.1991, 0.25, 0.125], ["As", "4a", 0, 0, 0], ["Br", "4b", 0, 0, 0.5]], "relaxed_in": "r²SCAN+rVV10", "starting_structure": "a calculated one from the Alexandria database"}, "ground_state": {"method": "r²SCAN+rVV10", "program": "our DFT code", "energy_above_hull_meV_per_atom": 48, "magnetic_order": "none"}, "notes_on_the_results": {"notes": ["The remaining notes are on the crystal's structure and ground state.", "At its size, the gap in r²SCAN+rVV10 is typically 20 to 40% too narrow, by our tests, and can be under half the real one."]}, "run_times": {"this_property": ["Our DFT code, r²SCAN+rVV10 single point with Bader charges (8 atoms, 147 k-points): 44 s on 4 vCPUs (Intel Xeon)."]}}